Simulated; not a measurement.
{"formula": "AuTeI", "space_group": "P2_1/c", "property": "relaxed structure and formation energy", "method": {"name": "r²SCAN+rVV10", "program": "dft", "known_error": "On layered crystals in our tests, it missed measured formation enthalpies by 0.08 eV per atom and volumes by 1.9% on average. Its competing phases and elements may have used any of our builds. Put on one zero, their energies agreed within 0.13 meV per atom in nine of ten, but about one magnetic run in fifty ended in another state."}, "notes": ["The values with spin–orbit coupling rest on a further run, with no atom moved. All the others leave it out.", "The hull is built from a list of measured and predicted phases of these elements, in the same method. Most of those were relaxed by a learned potential and then loosely by DFT, which in a few left the potential's cell as it was.", "In our tests the cohesive energies of 22 transition metals missed by 0.4 eV per atom on average, and a compound carries its elements' errors in proportion.", "The formation energy is relative to fcc Au, trigonal Te and solid I₂.", "Our list of phases has no other structure of this formula, so none was compared.", "With spin–orbit coupling a gap in r²SCAN+rVV10 is usually too narrow, so it needn't be nearer the real one than the gap without."], "caution": "Some of these results are doubtful; see the notes after them.", "values": {"formation_energy_eV_per_atom": -0.126, "energy_above_hull_meV_per_atom": 0, "cohesive_energy_eV_per_atom": 2.72, "band_gap_eV": 1.05, "gap_is_direct": false, "least_direct_gap_eV": 1.12, "density_g_per_cm3": 7.62, "volume_Å3_per_atom": 32.79, "magnetic_order": "none", "formation_energy_with_spin_orbit_eV_per_atom": -0.119, "band_gap_with_spin_orbit_eV": 0.87, "least_direct_gap_with_spin_orbit_eV": 0.99, "dimensions_of_bonding": 2, "is_polar": false, "nearest_neighbours_Å": {"Au–Te": 2.65, "Au–I": 2.7}, "neighbours": {"Au": "3 Te (1 at 2.65, 1 at 2.67 and 1 at 2.70 Å) and 3 I (1 at 2.70, 1 at 3.50 and 1 at 3.65 Å) [AuTe₃I square, angles 78 to 99°]", "Te": "3 Au (1 at 2.65, 1 at 2.67 and 1 at 2.70 Å)", "I": "3 Au (1 at 2.70, 1 at 3.50 and 1 at 3.65 Å)"}, "shortest_distances_of_other_pairs_Å": {"Au–Au": 3.86}, "lowest_mixture_of_other_formulas": [{"formula": "AuTe2I", "space_group": "Cmcm", "share_of_atoms": 0.571, "formation_energy_eV_per_atom": -0.122, "structure_is_by_analogy": true}, {"formula": "TeI4", "space_group": "Pnma", "share_of_atoms": 0.238, "formation_energy_eV_per_atom": -0.13, "structure_is_from": "the Materials Project"}, {"formula": "Au", "share_of_atoms": 0.191}], "energy_above_that_mixture_meV_per_atom": -25}, "measured": ["Measured at an unlisted temperature: a = 7.313 Å, b = 7.624 Å, c = 7.255 Å and β = 106.26° (Fenner and Mootz, Journal of Solid State Chemistry, 1978; COD 1510182). The relaxed volume is 1.3% larger. In the measured cell, the relaxed fractional coordinates put every atom within 0.07 Å of its measured place.", "Measured: optical gap 0.9 eV (approximate value, spectral reflectance).", "Measured: volume 32.36 Å³/atom (diffraction)."], "structure": {"cell": {"a": 7.282, "b": 7.672, "c": 7.309, "beta": 105.5}, "sites": [["Au", "4e", 0.0312, 0.1372, 0.2663], ["Te", "4e", 0.1764, 0.634, 0.9862], ["I", "4e", 0.3214, 0.0899, 0.1063]], "relaxed_in": "r²SCAN+rVV10", "before_relaxation": {"source": "a measured one from the Crystallography Open Database", "space_group": "P2_1/c", "cell": {"a": 7.313, "b": 7.624, "c": 7.255, "beta": 106.26}, "sites": [["Au", "4e", 0.0346, 0.1395, 0.263], ["Te", "4e", 0.172, 0.6301, 0.991], ["I", "4e", 0.3242, 0.0857, 0.1108]]}}, "notes_on_the_results": {"notes": ["DFT reaches this structure both by itself and after a learned potential has taken the relaxation's first steps. No distortion of lower symmetry was looked for, except any that an order of spins or orbitals brings, so the crystal may be unstable against one.", "Through its 3 Te and 3 I, Au shares edges with 6 Au.", "The strongest bonds, judged by their lengths, form layers, and the shortest contact between those is I–I at 3.64 Å.", "The AuTe₂I in the mixture lies 3 meV per atom below a measured form, which is in space group Pmma (COD 1510184).", "No moments survive from a start with parallel spins.", "The band gap is indirect, from a point near k = (0.17, 0, 0.17) to a point near k = (0, 0.4, 0). The least direct gap lies at a point near k = (0.03, 0.39, 0.08). Here k is in the reciprocal axes of the conventional cell.", "In our tests on compounds of Rh, Ir, Pd, Pt or Au with oxygen or a halogen, so narrow a gap in r²SCAN+rVV10 was typically 45 to 65% narrower than HSE06's, which may itself be too wide."]}, "run_times": {"relaxation_and_ground_state": ["r²SCAN+rVV10 single point, 3 runs (12 atoms): from 15 s (3×3×3 k-mesh, spin-polarised) to 24 s (16 k-points) on 4 vCPUs, summing to 55 s.", "r²SCAN+rVV10 relaxation, 2 runs (12 atoms): 11 s (5×5×5 k-mesh, 4 steps) and 19 s (3×3×3 k-mesh, 10 steps) on 16 vCPUs.", "r²SCAN+rVV10 relaxation, 2 runs (12 atoms, 16 k-points): 10 s (4 steps) and 14 s (6 steps) on 4 vCPUs (AMD EPYC).", "r²SCAN+rVV10 single point with band energies, 3 runs (12 atoms, 30 k-points): from 13 s (bands at 74 k-points) to 21 s (bands at 45 k-points) on 16 vCPUs (Intel Xeon), summing to 47 s.", "r²SCAN+rVV10+SOC single point with band energies, 2 runs (12 atoms, 16 k-points): 10 s (with a search for the band edges over many further k-points) and 12 s (bands at 16 k-points) on 16 vCPUs (AMD EPYC).", "Together these used 32 vCPU-minutes."]}}